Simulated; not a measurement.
{"compound": "Ru(C14H15)(C5Me5)", "formula": "C24H30Ru", "g_per_mol": 419.6, "ligands_with_charges_guessed_from_their_bond_lengths": {"C14H15": "Cc1c2c(c(C)[c-]3cccc13)CCC2, bound by 5 C", "C5Me5": "Cc1c(C)c(C)[c-](C)c1C, bound by 5 C"}, "crystal": "The start is a measured structure (at 183 K, Jones et al., 2002, doi:10.1107/S1600536802012096; COD 2201337). As it's used here, it's in P-1 and is made of molecules, with 2 C24H30Ru in a primitive cell.", "method": "Plane-wave PAW DFT in VASP 6.6.1, at 520 eV, without spin–orbit coupling. rev-vdW-DF2 relaxed the crystal, with its cell and in its starting symmetry unless a mode at Γ proved clearly unstable, and the free molecule. r²SCAN-D4, r²SCAN+rVV10 and, in all but the dearest crystals, PBE0-D4 are single points on those structures. The compound is taken to stay this crystal and to evaporate whole: melting, other crystal forms, the loss of a ligand and decomposition weren't calculated, so a value doesn't show that it can be sublimed. Each molecule is in a cube that keeps it over 9 Å from its images, with a dipole correction. The crystal's k-mesh is 2×2×2 for its energies, in a primitive cell of 8.6×9.9×11.4 Å, and repeats over at least 10.5 Å for its relaxation. PBE0's exact exchange is cut off at 7 Å in both phases. No larger or smaller molecule was tried in the vapour. Its vibrations weren't calculated, so it has no vapour pressure, and the crystal's stability is untested.", "known_errors": ["In a check against measurements, rev-vdW-DF2 met our marks for enthalpies and temperatures, but missed our mark for changes between like compounds. They're mostly halides, carbonyls, cyclopentadienyls and β-diketonates, with no amide or alkoxide. Some vibrations, single points and gases' shapes were redone after its first scores.", "On 69 measured crystals the enthalpy's mean error was 13% in rev-vdW-DF2, 13% in r²SCAN-D4, 19% in r²SCAN+rVV10 and 11% in PBE0-D4, with biases of +8%, +3%, +17% and +3%. Part of that is the measurements', as two of one compound differ by 13% on average, in the 39 that have several. In rev-vdW-DF2 the change between 92 like pairs was off by 14 kJ/mol (81% of its mean size), with the right sign in 40 of the 53 changes of 10 kJ/mol or more.", "On 29, the kelvins at which a measured pressure is reached were off by 8%, 12%, 8% and 12%, in that order of methods, and the pressures by a mean 1.0, 1.6, 1.0 and 1.7 powers of ten. For the 16 metal-organics, hypothetical packings included, log10 of the calculated pressure over the measured one averaged +1.2, +1.9, +0.1 and +2.4, and 9 M(acac)3's entropies of sublimation were 12 to 20% too high, which r²SCAN+rVV10's high enthalpies offset.", "Hypothetical packings were off by 24% in 25 enthalpies and 15% in 6 temperatures, in rev-vdW-DF2. The worst temperature, ZrBr4's, was off by -44%.", "A second DFT program, our DFT code, repeated 44 early crystals' static energies on the same structures. It differed by a mean 1.5% in r²SCAN+rVV10, but was always lower in rev-vdW-DF2: by 4 to 7% for compounds with carbon, and by up to 18% for halides.", "In small crystals, 680 eV (six tested) or finer grids (five) moved the static energies by 0.6% at most. Another 3 Å on the least vacuum and the mesh's least repeat (eleven) moved them by up to 0.3%, or 2% in SbI3. A larger cell for the vibrations moved six crystals' entropies by up to 1.6%, and their lowest optical modes by up to 7%, but in 39 whose first cell had forces of over 0.04 eV/Å it moved the entropy by up to 6%, and in 17 of those a low mode by 10 to 58%. ", "For a random 30 early molecules of over 35 atoms, a longer search of the gas's shapes, from another seed, gained at most 0.6 kJ/mol (0.3% of the static energy). "], "spin": {"net_unpaired_electrons": "0", "about": "No other spin of the crystal's own molecule was calculated."}, "sublimation": [{"change": "Ru(C14H15)(C5Me5), crystal → Ru(C14H15)(C5Me5), gas", "static_energy_kJ_per_mol": {"rev-vdW-DF2": 137.2, "r²SCAN-D4": 120.9, "r²SCAN+rVV10": 141.8, "PBE0-D4": 116.5, "range": "25.3 kJ/mol, 20% of their mean size"}, "enthalpy_at_298_K_kJ_per_mol_guessed_as_2RT_less": {"rev-vdW-DF2": 132.2, "r²SCAN-D4": 115.9, "r²SCAN+rVV10": 136.8, "PBE0-D4": 111.5, "range": "25.3 kJ/mol, 20% of their mean size"}}], "parts_of_the_first_static_energy_kJ_per_mol": {"parting_the_rigid_molecules_in_rev-vdW-DF2": 140.2, "their_relaxing_in_the_gas_in_rev-vdW-DF2": -3.0, "the_D4_term_of_r²SCAN-D4": 85.5, "the_D4_term_of_PBE0-D4": 136.2}, "in_rev-vdW-DF2": {"mean_bonds_Å": {"measured": {"Ru–C": 2.187}, "relaxed_crystal": {"Ru–C": 2.19}, "gas": {"Ru–C": 2.19}}, "crystal": {"density_g_per_cm3": 1.468, "short_contacts_between_molecules_Å": {"C···H": 2.59, "C···C": 3.17, "H···H": 2.12}, "space_group": "P-1", "hall_symbol": "-P 1", "cell_Å_and_degrees": [8.56, 9.889, 11.388, 82.358, 83.771, 87.865], "fractional_sites": "Ru 0.1463 0.2004 0.1895; C 0.4719 0.4666 0.2194; C 0.3355 0.5310 0.2759; C 0.4632 0.3810 0.1345; C 0.1855 0.5127 0.2486; C 0.6022 0.3089 0.0769; C 0.0411 0.5750 0.3090; C 0.1982 0.2054 0.4670; C 0.8495 0.1644 0.3995; C 0.4372 0.0308 0.3142; C 0.8797 0.9678 0.1931; C 0.2438 0.8893 0.1372; C 0.6177 0.5084 0.2683; C 0.3860 0.6154 0.3662; C 0.5622 0.6369 0.3258; C 0.0899 0.3039 0.0160; C 0.2574 0.2850 0.0137; C 0.0364 0.3874 0.1068; C 0.3098 0.3632 0.1001; C 0.1717 0.4280 0.1574; C 0.1541 0.1227 0.3754; C 0.9984 0.1050 0.3435; C 0.2646 0.0450 0.3035; C 0.0124 0.0181 0.2500; C 0.1771 0.9810 0.2254; H 0.5734 0.2022 0.0713; H 0.7054 0.3073 0.1269; H 0.6360 0.3573 0.9849; H 0.0707 0.6545 0.3614; H 0.9728 0.4969 0.3703; H 0.9613 0.6211 0.2441; H 0.1072 0.2832 0.4863; H 0.3087 0.2590 0.4356; H 0.2153 0.1406 0.5518; H 0.8041 0.0996 0.4819; H 0.7573 0.1756 0.3383; H 0.8687 0.2663 0.4236; H 0.4864 0.1289 0.3266; H 0.5015 0.9965 0.2340; H 0.4630 0.9556 0.3913; H 0.8365 0.8693 0.2412; H 0.9162 0.9517 0.1002; H 0.7798 0.0412 0.1926; H 0.3671 0.9137 0.1055; H 0.1781 0.9006 0.0584; H 0.2415 0.7805 0.1752; H 0.7171 0.5290 0.1990; H 0.6575 0.4271 0.3361; H 0.3697 0.5577 0.4569; H 0.3189 0.7124 0.3704; H 0.5748 0.7273 0.2574; H 0.6303 0.6546 0.3986; H 0.0151 0.2629 0.9584; H 0.3323 0.2266 0.9542; H 0.9156 0.4212 0.1280"}, "gas": {"Ru(C14H15)(C5Me5)": {"search": "The learned potential OrbMol-v2 relaxed 24 shaken starts, with any groups turned, and no other isomer tried. DFT relaxed the shape that it has in the crystal's start, and the potential's lowest. The first ended lower, by 2.7 kJ/mol. One ring was then turned halfway to its next atom and it was relaxed again, which gained under 0.3 kJ/mol, if anything.", "ligand_atoms_at_bonding_distance": "Ru has 10 C", "dipole_D": 1.02, "structure_Å": "Ru -0.416 -0.450 -0.824; C 2.096 0.410 2.086; C 2.000 1.691 1.435; C 1.915 -0.779 1.417; C 1.720 1.824 0.094; C 1.982 -2.131 2.066; C 1.584 3.139 -0.613; C -1.843 2.017 0.798; C -2.594 1.552 -2.307; C -1.638 -0.806 2.200; C -2.812 -1.602 -2.789; C -2.255 -3.078 -0.008; C 2.388 0.618 3.558; C 2.227 2.787 2.455; C 2.946 2.054 3.606; C 1.159 -1.048 -2.237; C 1.378 -1.703 -0.979; C 1.221 0.371 -2.032; C 1.643 -0.687 0.012; C 1.545 0.607 -0.645; C -2.001 0.703 0.101; C -2.320 0.490 -1.289; C -1.906 -0.592 0.744; C -2.413 -0.937 -1.509; C -2.166 -1.604 -0.250; H 1.071 -2.713 1.841; H 2.080 -2.061 3.157; H 2.834 -2.718 1.682; H 1.652 3.990 0.077; H 0.613 3.200 -1.135; H 2.364 3.262 -1.385; H -1.657 2.833 0.083; H -0.996 1.995 1.502; H -2.751 2.277 1.372; H -3.669 1.807 -2.337; H -2.302 1.226 -3.316; H -2.040 2.476 -2.084; H -0.852 -0.125 2.564; H -1.304 -1.835 2.401; H -2.545 -0.626 2.804; H -3.910 -1.714 -2.853; H -2.371 -2.606 -2.875; H -2.487 -1.019 -3.663; H -1.607 -3.389 0.825; H -1.950 -3.650 -0.897; H -3.288 -3.379 0.244; H 3.084 -0.123 3.979; H 1.453 0.550 4.149; H 1.257 3.193 2.806; H 2.806 3.638 2.067; H 4.028 2.027 3.394; H 2.808 2.540 4.583; H 0.975 -1.545 -3.187; H 1.394 -2.778 -0.816; H 1.098 1.130 -2.801"}}}, "run_times": ["r²SCAN single point on a molecule, to choose its spin, in VASP (55 atoms): 116 s on 16 vCPUs (AMD EPYC).", "rev-vdW-DF2 relaxation of a crystal and its cell in VASP (110 atoms): 1,302 s on 16 vCPUs (AMD EPYC).", "single points on a crystal, up to r²SCAN+rVV10, in VASP (110 atoms): 680 s on 16 vCPUs (AMD EPYC).", "single points on a crystal, up to PBE0, in VASP (110 atoms): 4,201 s on 16 vCPUs (AMD EPYC).", "rev-vdW-DF2 single point on a molecule in its crystal's shape, in VASP (55 atoms): 126 s on 16 vCPUs (AMD EPYC).", "a search of a molecule's shapes, with the learned potential OrbMol-v2 (55 atoms): 388 s on 8 vCPUs (AMD EPYC).", "rev-vdW-DF2 relaxation of a molecule in VASP, 3 runs (55 atoms): 744 to 3,575 s each on 16 vCPUs (AMD EPYC, Intel Xeon).", "single points on a molecule, up to r²SCAN+rVV10, in VASP (55 atoms): 727 s on 16 vCPUs (AMD EPYC).", "single points on a molecule, up to PBE0, in VASP (55 atoms): 366 s on 16 vCPUs (AMD EPYC)."]}